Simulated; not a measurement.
{"formula": "Pr3RuO7", "space_group": "Amm2", "property": "surface energy and band edges", "of": {"face": "(1 1 1)", "terminations": ["half a plane of O, with Pr at 0.36 Å beneath it as cut", "half a plane of O, with Pr at 0.59 Å beneath it as cut"]}, "method": {"name": "r²SCAN on a slab", "program": "our DFT code"}, "notes": ["The cut leaves half of one plane on each side, and a face that ends in a whole plane can have very different values.", "The cut breaks 16.8 Pr–O (2.33 to 3.08 Å) and 3.1 Ru–O (1.92 to 1.98 Å) bonds per nm², for the two new faces together.", "The slab's two sides differ, so its energy and stress are their means, and any pair of numbers is in the order of the terminations.", "The slab is bare and stoichiometric. A learned potential (PET-OMat) chose its cut and starting positions, from which r²SCAN relaxed it, with its middle held.", "The remaining notes are on the crystal's structure and ground state.", "Pr is calculated as trivalent, with its 4f electrons held in the core, so their moment and levels are left out. Its PAW file is pslibrary's, regenerated with an added f projector that was set by agreement with VASP.", "Pr's filled 4f level can really lie above the anions' bands, and narrow the gap greatly.", "r²SCAN can choose the wrong magnetic order, or give one to a crystal that really has none."], "caution": "The crystal's structure or ground state is in some doubt; see the notes after the results.", "values": {"mean_surface_energy_J_per_m2": null, "ionisation_energy_eV": null, "electron_affinity_eV": null}, "structure": {"cell": {"a": 7.563, "b": 11.047, "c": 7.537}, "sites": [["Pr", "4c", 0.2476, 0, 0], ["Pr", "4d", 0, 0.2177, 0.3402], ["Pr", "4e", 0.5, 0.2241, 0.7189], ["Ru", "4c", 0.2515, 0, 0.533], ["O", "2a", 0, 0, 0.4578], ["O", "2b", 0.5, 0, 0.6184], ["O", "4d", 0, 0.1329, 0.058], ["O", "4e", 0.5, 0.1306, 0], ["O", "8f", 0.2107, 0.124, 0.7196], ["O", "8f", 0.2938, 0.1259, 0.3618]], "relaxed_in": "r²SCAN", "starting_structure": "a measured one from the Crystallography Open Database", "slab": {"atoms": 132, "thickness_A": 28.8, "surface_cell": {"a": 6.69, "b": 10.09, "gamma": 76.0}}}, "ground_state": {"method": "r²SCAN", "program": "our DFT code", "energy_above_hull_meV_per_atom": 0, "magnetic_order_without_4f_moments": "antiferromagnetic"}, "notes_on_the_results": {"notes": ["The slab, or the cell that it's set against, may not have kept the crystal's state of spins and orbitals, since the slab has under a quarter of that cell's gap. More than 3.5 Å below the face, neighbouring atoms move 0.7 Å against each other as the slab relaxes, so it may no longer be a piece of this crystal. So its figures are unreliable, and none is given as a value.", "The remaining notes are on the crystal's structure and ground state.", "The crystal's relaxation began in space group Cmcm with 22 atoms in the primitive cell, and didn't keep that symmetry.", "The pattern of the opposed spins is in doubt, since the order that was lowest in rougher runs seems to lack a change of structure by which the ground state gained.", "Without a U, the gap in r²SCAN of a compound with moments on an open d shell can be several times too narrow.", "The ground state leaves out spin–orbit coupling, which is strong on Ru, and can change or remove the moments, and with them the order and any gap."], "on_the_method": {"known_error": "None applies, since it gives no value."}}, "run_times": {"this_property": ["The learned potential PET-OMat, first guess at the structure, which DFT may not use (44 atoms): 14 s on 4 vCPUs (AMD EPYC).", "The learned potential PET-OMat, screening and relaxations of candidate slabs, 5 runs: from 89 s (at most 96 atoms, 1 face) to 9.8 min (at most 200 atoms, 8 faces) on 16 vCPUs, summing to 19 min.", "Our DFT code, r²SCAN single point, 22 runs (spin-polarised): from 31 s (44 atoms, 16 k-points) to 23 min (264 atoms, 6 k-points, cell with vacuum) on 16 vCPUs, summing to 2.2 h.", "Our DFT code, r²SCAN single point, 8 runs (spin-polarised): from 5.3 min (44 atoms, 378 k-points) to 84 min (264 atoms, 20 k-points, cell with vacuum) on 32 vCPUs, summing to 4.3 h.", "Our DFT code, r²SCAN relaxation in a fixed cell, 6 runs (spin-polarised, cell with vacuum): from 3.1 min (88 atoms, 6 k-points, 8 steps) to 11 min (176 atoms, 4 k-points, 10 steps) on 16 vCPUs (AMD EPYC), summing to 42 min.", "Our DFT code, r²SCAN relaxation in a fixed cell, 4 runs (spin-polarised, cell with vacuum): from 10 min (132 atoms, 24 k-points, 9 steps) to 73 min (264 atoms, 9 k-points, 8 steps) on 32 vCPUs, summing to 1.9 h.", "Our DFT code, r²SCAN single point with band energies, 2 runs (spin-polarised): 25 s (44 atoms, 12 k-points, bands at 1 k-point) and 8.2 min (132 atoms, 15 k-points, bands at 17 k-points, cell with vacuum) on 16 vCPUs (AMD EPYC).", "Our DFT code, r²SCAN single point with band energies, 3 runs (spin-polarised, cell with vacuum): from 28 min (264 atoms, 6 k-points, bands at 14 k-points) to 66 min (264 atoms, 20 k-points, bands at 14 k-points) on 32 vCPUs (Intel Xeon), summing to 2.1 h.", "Our DFT code, HSE06 single point with band energies (44 atoms, 12 k-points, bands at 3 k-points, spin-polarised): 9.3 min on 32 vCPUs (AMD EPYC).", "Our DFT code, HSE06 single point, unfinished (88 atoms, 6 k-points, spin-polarised, cell with vacuum): 8.3 h on 32 vCPUs (AMD EPYC).", "Together these used 591 vCPU-hours.", "These runs were for 7 cuts of its faces together."]}}